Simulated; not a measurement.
{"formula": "CsK2CoH6", "space_group": "R-3", "property": "Bader charges", "method": {"name": "r²SCAN, with Bader's analysis of the density", "program": "our DFT code", "known_error": "In our tests on over 100 crystals, our DFT code's and VASP's mean charges of an element differed by 0.01 e in the median, and by about 0.3 e at most, in perchlorates, where our DFT code's match a calculation with all the electrons."}, "notes": ["A Bader charge is not an oxidation state: in a salt it's usually smaller, and in an alloy it also counts how the atoms share the space.", "Our own script averages the atoms' charges, and gives any maximum of the density on a bond between two like atoms of a non-metal or metalloid to those atoms.", "The remaining notes are on the crystal's structure and ground state.", "The gap in r²SCAN is typically 20 to 30% too narrow, by our tests."], "values": {"mean_charges_e": {"Cs": 0.77, "K": 0.81, "Co": 0.47, "H": -0.48}, "mean_basin_volumes_Å3": {"Cs": 35.7, "K": 21.3, "Co": 12.8, "H": 10.5}}, "structure": {"cell": {"a": 6.167, "c": 14.044}, "sites": [["Cs", "3a", 0, 0, 0], ["K", "6c", 0, 0, 0.2597], ["Co", "3b", 0, 0, 0.5], ["H", "18f", 0.021, 0.2152, 0.5637]], "relaxed_in": "r²SCAN", "starting_structure": "a calculated one from the Alexandria database"}, "ground_state": {"method": "r²SCAN", "program": "our DFT code", "energy_above_hull_meV_per_atom": 37, "magnetic_order": "none"}, "run_times": {"this_property": ["Our DFT code, r²SCAN single point with Bader charges (10 atoms, 7×7×7 k-mesh): 27 s on 4 vCPUs (Intel Xeon)."]}}